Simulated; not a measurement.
{"formula": "BiCuHfS4", "space_group": "Imma", "property": "elastic stiffness", "method": {"name": "r²SCAN, from the stresses under strains of about 1% with the atoms relaxed, at 0 K", "program": "dft", "known_error": "In our tests of r²SCAN on semiconductors and insulators without moments, the bulk modulus was typically 6% from the measured one (167 crystals), and the shear modulus 4%, mostly too high (57)."}, "notes": ["The constants are the independent ones, in Voigt's notation, with x along a and y in the plane of a and b.", "The first three moduli are a polycrystal's, as Hill's means of Reuss's and Voigt's bounds, and they give the sound speeds and the Debye temperature. The hydrostatic bulk modulus is a single crystal's, in the limit of zero pressure. The minimum conductivity is Cahill's estimate of what vibrations alone would carry in the same solid fully disordered, at high temperature, and isn't the crystal's.", "An elastically stable crystal can still have unstable vibrations.", "The values leave out spin–orbit coupling.", "The remaining notes are on the crystal's structure and ground state.", "r²SCAN puts Cu's and Ag's filled d levels too high, so such a compound's gap is typically 0.6 to 1.1 eV too narrow, and can close."], "values": {"bulk_modulus_GPa": 69.6, "shear_modulus_GPa": 33.4, "young_modulus_GPa": 86.4, "poisson_ratio": 0.29, "elastically_stable": true, "elastic_constants_GPa": {"C11": 126, "C12": 40.1, "C13": 47.5, "C22": 98.7, "C23": 55.2, "C33": 120, "C44": 37.7, "C55": 40.3, "C66": 25.4}, "density_g_per_cm3": 6.21, "hydrostatic_bulk_modulus_GPa": 69.2, "bulk_modulus_bounds_GPa": [69.2, 70.0], "shear_modulus_bounds_GPa": [32.7, 34.1], "universal_anisotropy_index": 0.24, "bulk_over_shear_modulus": 2.08, "young_moduli_along_x_y_z_GPa": [103, 70.2, 83.3], "linear_compressibilities_along_x_y_z_per_TPa": [4.57, 6.23, 3.66], "longitudinal_sound_speed_km_per_s": 4.29, "transverse_sound_speed_km_per_s": 2.32, "mean_sound_speed_km_per_s": 2.59, "debye_temperature_K": 275, "minimum_lattice_thermal_conductivity_W_per_m_K": 0.63}, "structure": {"cell": {"a": 7.492, "b": 7.591, "c": 10.902}, "sites": [["Bi", "4a", 0, 0, 0], ["Cu", "4e", 0, 0.25, 0.6212], ["Hf", "4c", 0.25, 0.25, 0.25], ["S", "8h", 0, 0.0139, 0.2553], ["S", "8i", 0.2324, 0.25, 0.4825]], "relaxed_in": "r²SCAN", "starting_structure": "a calculated one from the Alexandria database"}, "ground_state": {"method": "r²SCAN", "program": "dft", "energy_above_hull_meV_per_atom": 23, "magnetic_order": "none"}, "run_times": {"this_property": ["r²SCAN relaxation in a fixed cell for the elastic constants, 7 runs (14 atoms, 200 k-points): from 18 s (3 steps) to 68 s (4 steps) on 16 vCPUs (AMD EPYC), summing to 3.9 min.", "r²SCAN single point for the elastic constants (14 atoms, 200 k-points): 22 s on 4 vCPUs (AMD EPYC).", "Together these used 63 vCPU-minutes."]}}